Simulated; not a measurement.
{"formula": "Rb3CrF7", "space_group": "P4/mbm", "property": "magnetic ordering temperature, exchange couplings and magnons", "method": {"name": "r²SCAN+U (U = 1 eV on Cr) fit to collinear orders' energies, with a classical Monte Carlo", "program": "The DFT code and UppASD 6.0.2", "known_error": "On oxides and fluorides with a U it was mostly too low, and came within a quarter of the measured ordering temperature for 7 of 9 in our first test but only 1 of 11 in a second, where it gave 0.1 to 2 times the measured one, and it was far too high for a ferromagnetic iodide."}, "notes": ["These values belong to the calculated collinear order, which may well not be the real one, and another order would have others.", "The couplings are from the energies of collinear orders, with the relaxed crystal held. 13 runs were made, in cells of up to 44 atoms. The k-meshes have 12 to 24 points.", "The model leaves out anisotropy, which can hold a collinear order against a small gain.", "The Curie–Weiss temperature is much rougher than an ordering temperature, and can have the wrong sign where couplings compete.", "A coupling's neighbours are the number of such pairs that an atom of its first site has, on average.", "With the same couplings, quantum spins S would have mean-field and Curie–Weiss temperatures (S + 1)/S times as large as these classical ones.", "With a U the couplings and magnons may still be too strong. Classical spins order too low, which can hide that in the temperature.", "The remaining notes are on the crystal's structure and ground state.", "In our tests on five chlorides and bromides, the gap in r²SCAN with a U was up to 1.5 eV too narrow. We have tested no fluoride, whose gap may be several eV too narrow.", "r²SCAN+U can choose the wrong magnetic order, or give one to a crystal that really has none."], "caution": "Some of these results are doubtful; see the notes after them.", "structure": {"cell": {"a": 8.054, "c": 5.835}, "sites": [["Rb", "2a", 0, 0, 0], ["Rb", "4h", 0.1909, 0.6909, 0.5], ["Cr", "2d", 0, 0.5, 0], ["F", "2b", 0, 0, 0.5], ["F", "4g", 0.1632, 0.6632, 0], ["F", "8k", 0.3891, 0.8891, 0.2222]], "relaxed_in": "r²SCAN+U (U = 1 eV on Cr)", "starting_structure": "a measured one from the Crystallography Open Database"}, "values": {"neel_temperature_K": null, "mean_field_temperature_K": null, "curie_weiss_temperature_K": -0.48, "model_keeps_the_order": false, "magnon_bandwidth_meV": null, "mean_spins_with_what_they_induce_μB": {"Cr": 2.0}, "chief_couplings": [{"pair": "Cr–Cr", "distance_Å": 5.7, "neighbours": 4, "spins": "opposed", "J_meV": -0.03}, {"pair": "Cr–Cr", "distance_Å": 5.83, "neighbours": 2, "spins": "parallel", "J_meV": -0.01}, {"pair": "Cr–Cr", "distance_Å": 8.15, "neighbours": 8, "spins": "opposed", "J_meV": 0.0}]}, "ground_state": {"method": "r²SCAN+U", "program": "dft", "energy_above_hull_meV_per_atom": 2, "magnetic_order": "antiferromagnetic", "kind_of_order_is_decided_in_this_method": false}, "notes_on_the_results": {"notes": ["They are fitted to E = −Σ J e·e over pairs of unit vectors, so a positive J favours parallel spins. There are 4 couplings, out to 8.2 Å, which take in those of longer bonds. Of the couplings, 1 is too small to tell from none, and taken as none. The fit misses the energies by 0.00 meV per spin, where those energies span 0.13 meV per spin.", "All of one atom's couplings add up to: Cr +0.09 meV. In such a sum each counts as positive where it favours this order. In the model, parallel spins lie 0.11 meV per spin above this order, with the structure held.", "Cooled in UppASD, the model ends in another collinear order, 0.02 meV per spin below this order. That gain is 32.3% of the cooled state's energy. In that state the Cr–Cr pairs at 5.83 Å that are parallel in this order have a mean cosine of −1.00, and the Cr–Cr pairs at 8.15 Å that are opposed in this order have a mean cosine of +1.00.", "In a classical Monte Carlo (UppASD) the cooled state orders at 0.36 K, against 0.52 K in mean field. Since that state isn't the collinear order that was calculated, neither of its temperatures is given as a value.", "The remaining notes are on the crystal's structure and ground state.", "The magnetic order is undecided, since the lowest states are too close to rank with confidence."]}, "run_times": {"this_property": ["r²SCAN+U single point, 3 runs (spin-polarised): from 16 s (22 atoms, 24 k-points) to 52 s (44 atoms, 12 k-points) on 4 vCPUs (AMD EPYC), summing to 88 s.", "r²SCAN+U single point, 10 runs (44 atoms, spin-polarised): from 11 s (18 k-points) to 37 s (16 k-points) on 16 vCPUs, summing to 3.4 min.", "UppASD, classical Heisenberg Monte Carlo temperature scan with the model's ground state (2 spins and 14 couplings per cell, supercells of some thousands of spins): 29 s on 16 vCPUs (AMD EPYC).", "Together these used 67 vCPU-minutes."]}}